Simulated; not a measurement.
{"series": "The ions of NiH₂₋ₙ(acac)ₙ, in the gas", "what_changes": "the number of H ligands that acac replaces, n", "about": "These values are gathered from the members' own records, and the series may have further members that aren't given here. A pair of members is compared in the methods that have both. The methods disagree on it if two put it in opposite orders, each by more than any stated margin, and it's otherwise too close to tell if one is within that margin. Signs are counted likewise. A percentage is null where the mean size is within the margin. Agreement between methods doesn't show that they're right.", "quantities": [{"quantity": "the vertical ionisation energy, in eV", "methods_and_checks": ["Single points in PySCF, in a triple-zeta basis with diffuse functions (quadruple zeta for CCSD(T)), on ωB97X-D3(BJ) structures, with a shared spin–orbit shift and, unless the value is vertical, zero-point energy. A member may never have been made. The check that follows covers only the members that are marked as within it. On 24 measured vertical ionisation energies of transition metals' compounds (d⁰ and d¹⁰ halides and oxides, metallocenes and two carbonyls), ωB97M-V is off by a mean of 0.22 eV (2.3%), which passes the limit of 5% that was set beforehand, as do its trends."], "members": [{"member": "NiH2", "note": "The methods disagree on the spin of NiH2: the singlet is lower in B2GP-PLYP-D3(BJ), by up to 0.54 eV. The relaxed NiH2 is taken as the triplet in every method. In ωB97M-V, NiH2⁺ at the neutral's structure is a mixture of spins (⟨S²⟩ is 1.18, against 0.75 for a pure doublet), and no energy is corrected for that.", "ωB97M-V": 9.94, "PBE0-D3(BJ)": 9.8, "r²SCAN-D4": 9.8, "B2GP-PLYP-D3(BJ)": 9.84, "CCSD(T)": 9.74}, {"member": "NiH(acac)", "note": "In ωB97M-V, NiH(acac)⁺ at the neutral's structure is a mixture of spins (⟨S²⟩ is 1.67, against 0.75 for a pure doublet), and no energy is corrected for that.", "ωB97M-V": 8.81, "PBE0-D3(BJ)": 8.63, "r²SCAN-D4": 8.42, "B2GP-PLYP-D3(BJ)": 8.91}, {"member": "Ni(acac)2", "note": "The methods disagree on the spin of Ni(acac)2: the triplet is lower in B2GP-PLYP-D3(BJ), by up to 0.16 eV. The relaxed Ni(acac)2 is taken as the singlet in every method. ωB97M-V lies 0.31 eV outside the other functionals' range for this value, so the main value is unsure. In smaller compounds of transition metals where it did so, CCSD(T) usually lay towards the others. Its own record has more doubts.", "ωB97M-V": 8.03, "PBE0-D3(BJ)": 7.62, "r²SCAN-D4": 7.04, "B2GP-PLYP-D3(BJ)": 7.72}], "agreement": {"margin": 0.05, "all methods": {"on_each_member's_sign": {"agree": 3, "disagree": 0}, "on_each_pair's_order": {"agree": 3, "disagree": 0}}, "PBE0-D3(BJ) against ωB97M-V": {"on_each_member's_sign": {"agree": 3, "disagree": 0}, "on_each_pair's_order": {"agree": 3, "disagree": 0}, "mean_difference": -0.243, "mean_absolute_difference_as_percent_of_the_mean_size": 2.7, "mean_absolute_difference_in_changes_between_members_as_percent_of_their_mean_size": 14.1}, "r²SCAN-D4 against ωB97M-V": {"on_each_member's_sign": {"agree": 3, "disagree": 0}, "on_each_pair's_order": {"agree": 3, "disagree": 0}, "mean_difference": -0.507, "mean_absolute_difference_as_percent_of_the_mean_size": 5.7, "mean_absolute_difference_in_changes_between_members_as_percent_of_their_mean_size": 44.5}, "B2GP-PLYP-D3(BJ) against ωB97M-V": {"on_each_member's_sign": {"agree": 3, "disagree": 0}, "on_each_pair's_order": {"agree": 3, "disagree": 0}, "mean_difference": -0.103, "mean_absolute_difference_as_percent_of_the_mean_size": 1.9, "mean_absolute_difference_in_changes_between_members_as_percent_of_their_mean_size": 21.5}}}, {"quantity": "the adiabatic ionisation energy, in eV", "methods_and_checks": ["Single points in PySCF, in a triple-zeta basis with diffuse functions (quadruple zeta for CCSD(T)), on ωB97X-D3(BJ) structures, with a shared spin–orbit shift and, unless the value is vertical, zero-point energy. A member may never have been made. Each ion has the lowest form that any start reached. Other isomers weren't searched for, and may lie lower. The check that follows covers only the members that are marked as within it. On 23 measured adiabatic ionisation energies of transition metals' compounds (small oxides, carbonyls, Cp compounds and three monofluorides), ωB97M-V is off by a mean of 0.22 eV (2.9%), which passes the limit of 5% that was set beforehand, as do its trends."], "members": [{"member": "NiH2", "note": "NiH2⁺ has 1 new H–H contact at a bonding distance (0.78 Å). So this value isn't comparable with an intact ion's. The methods disagree on the spin of NiH2: the singlet is lower in B2GP-PLYP-D3(BJ), by up to 0.54 eV. The relaxed NiH2 is taken as the triplet in every method.", "ωB97M-V": 7.26, "PBE0-D3(BJ)": 7.37, "r²SCAN-D4": 7.93, "B2GP-PLYP-D3(BJ)": 6.69, "CCSD(T)": 7.19}, {"member": "NiH(acac)", "note": "In the reference determinant of B2GP-PLYP-D3(BJ), NiH(acac)⁺ is a mixture of spins (⟨S²⟩ is 1.31, against 0.75 for a pure doublet), which makes B2GP-PLYP-D3(BJ) less sure.", "ωB97M-V": 8.37, "PBE0-D3(BJ)": 8.25, "r²SCAN-D4": 7.91, "B2GP-PLYP-D3(BJ)": 8.55}, {"member": "Ni(acac)2", "note": "The methods disagree on the spin of Ni(acac)2: the triplet is lower in B2GP-PLYP-D3(BJ), by up to 0.16 eV. The relaxed Ni(acac)2 is taken as the singlet in every method. The methods disagree on the spin of Ni(acac)2⁺: the quartet is lower in B2GP-PLYP-D3(BJ), by up to 0.14 eV. The relaxed Ni(acac)2⁺ is taken as the doublet in every method. Its own record has more doubts.", "ωB97M-V": 7.85, "PBE0-D3(BJ)": 7.66, "r²SCAN-D4": 7.21, "B2GP-PLYP-D3(BJ)": 7.92}], "agreement": {"margin": 0.05, "all methods": {"on_each_member's_sign": {"agree": 3, "disagree": 0}, "on_each_pair's_order": {"agree": 1, "disagree": 1, "too_close_to_tell": 1}}, "PBE0-D3(BJ) against ωB97M-V": {"on_each_member's_sign": {"agree": 3, "disagree": 0}, "on_each_pair's_order": {"agree": 3, "disagree": 0}, "mean_difference": -0.0667, "mean_absolute_difference_as_percent_of_the_mean_size": 1.8, "mean_absolute_difference_in_changes_between_members_as_percent_of_their_mean_size": 27.0}, "r²SCAN-D4 against ωB97M-V": {"on_each_member's_sign": {"agree": 3, "disagree": 0}, "on_each_pair's_order": {"agree": 1, "disagree": 1, "too_close_to_tell": 1}, "mean_difference": -0.143, "mean_absolute_difference_as_percent_of_the_mean_size": 7.5, "mean_absolute_difference_in_changes_between_members_as_percent_of_their_mean_size": 118.0}, "B2GP-PLYP-D3(BJ) against ωB97M-V": {"on_each_member's_sign": {"agree": 3, "disagree": 0}, "on_each_pair's_order": {"agree": 3, "disagree": 0}, "mean_difference": -0.107, "mean_absolute_difference_as_percent_of_the_mean_size": 3.5, "mean_absolute_difference_in_changes_between_members_as_percent_of_their_mean_size": 67.6}}}, {"quantity": "the adiabatic electron affinity, in eV", "methods_and_checks": ["Single points in PySCF, in a triple-zeta basis with diffuse functions (quadruple zeta for CCSD(T)), on ωB97X-D3(BJ) structures, with a shared spin–orbit shift and, unless the value is vertical, zero-point energy. A member may never have been made. Each ion has the lowest form that any start reached. Other isomers weren't searched for, and may lie lower. The check that follows covers only the members that are marked as within it. On 36 measured adiabatic electron affinities of transition metals' compounds (mostly oxides and carbonyls, with only two halides), ωB97M-V is off by a mean of 0.20 eV (9.8%), which passes the limit of 12% that was set beforehand, as do its trends."], "members": [{"member": "NiH2", "note": "The methods disagree on the spin of NiH2: the singlet is lower in B2GP-PLYP-D3(BJ), by up to 0.54 eV. The relaxed NiH2 is taken as the triplet in every method. In B2GP-PLYP-D3(BJ) the adiabatic affinity is above the vertical detachment energy, by up to 0.15 eV in electronic energy, which a method's own lowest structures and states couldn't give. These are single points on ωB97X-D3(BJ)'s, so at least one of the two values is poor there.", "ωB97M-V": 1.81, "PBE0-D3(BJ)": 1.7, "r²SCAN-D4": 1.66, "B2GP-PLYP-D3(BJ)": 2.33, "CCSD(T)": 1.87}, {"member": "NiH(acac)", "ωB97M-V": 1.25, "PBE0-D3(BJ)": 1.17, "r²SCAN-D4": 1.18, "B2GP-PLYP-D3(BJ)": 1.74}, {"member": "Ni(acac)2", "note": "The methods disagree on the spin of Ni(acac)2: the triplet is lower in B2GP-PLYP-D3(BJ), by up to 0.16 eV. The relaxed Ni(acac)2 is taken as the singlet in every method. The double hybrid lies 0.64 eV outside the other functionals' range for this value. Either side may be wrong, as where one determinant describes a species badly. Its own record has more doubts.", "ωB97M-V": 0.95, "PBE0-D3(BJ)": 0.91, "r²SCAN-D4": 0.81, "B2GP-PLYP-D3(BJ)": 1.59}], "agreement": {"margin": 0.05, "all methods": {"on_each_member's_sign": {"agree": 3, "disagree": 0}, "on_each_pair's_order": {"agree": 3, "disagree": 0}}, "PBE0-D3(BJ) against ωB97M-V": {"on_each_member's_sign": {"agree": 3, "disagree": 0}, "on_each_pair's_order": {"agree": 3, "disagree": 0}, "mean_difference": -0.0767, "mean_absolute_difference_as_percent_of_the_mean_size": 5.7, "mean_absolute_difference_in_changes_between_members_as_percent_of_their_mean_size": 8.1}, "r²SCAN-D4 against ωB97M-V": {"on_each_member's_sign": {"agree": 3, "disagree": 0}, "on_each_pair's_order": {"agree": 3, "disagree": 0}, "mean_difference": -0.12, "mean_absolute_difference_as_percent_of_the_mean_size": 9.0, "mean_absolute_difference_in_changes_between_members_as_percent_of_their_mean_size": 9.3}, "B2GP-PLYP-D3(BJ) against ωB97M-V": {"on_each_member's_sign": {"agree": 3, "disagree": 0}, "on_each_pair's_order": {"agree": 3, "disagree": 0}, "mean_difference": 0.55, "mean_absolute_difference_as_percent_of_the_mean_size": 41.1, "mean_absolute_difference_in_changes_between_members_as_percent_of_their_mean_size": 17.4}}}, {"quantity": "the peak of the total cross section for ionisation by electrons, in Å²", "methods_and_checks": ["The binary-encounter-Bethe (BEB) model, on PySCF's Hartree–Fock orbitals with its threshold moved to DFT's ionisation energy, or on G₀W₀'s levels from ωB97X-D3(BJ). Both have core potentials beyond Ne. On 1 measured peak cross section of a transition metal's compound, BEB on Hartree–Fock's levels is off by 0.30 Å² (2.0%), but that is too few to judge."], "members": [{"member": "NiH2", "note": "The methods disagree on the spin of NiH2: the singlet is lower in B2GP-PLYP-D3(BJ), by up to 0.54 eV. The relaxed NiH2 is taken as the triplet in every method.", "BEB on Hartree–Fock's levels": 4.13, "BEB on G₀W₀'s levels": 4.45}, {"member": "NiH(acac)", "BEB on Hartree–Fock's levels": 16.0, "BEB on G₀W₀'s levels": 18.7}, {"member": "Ni(acac)2", "note": "The methods disagree on the spin of Ni(acac)2: the triplet is lower in B2GP-PLYP-D3(BJ), by up to 0.16 eV. The relaxed Ni(acac)2 is taken as the singlet in every method. In ωB97M-V, Ni(acac)2 is a mixture of spins (⟨S²⟩ is 0.26, against 0.00 for a pure singlet), and no energy is corrected for that.", "BEB on Hartree–Fock's levels": 29.1, "BEB on G₀W₀'s levels": 35.5}], "agreement": {"BEB on G₀W₀'s levels against BEB on Hartree–Fock's levels": {"on_each_member's_sign": {"agree": 3, "disagree": 0}, "on_each_pair's_order": {"agree": 3, "disagree": 0}, "mean_difference": 3.14, "mean_absolute_difference_as_percent_of_the_mean_size": 19.1, "mean_absolute_difference_in_changes_between_members_as_percent_of_their_mean_size": 24.3}}}, {"quantity": "the mean static electronic polarisability, in Å³", "methods_and_checks": ["ωB97M-V without its VV10 term, in PySCF, with all electrons in x2c-TZVPPall and diffuse functions. The polarisability is the electronic part alone, from the dipole in small static fields. The check that follows covers only the members that are marked as within it. On 16 measured polarisabilities (of hydrides, halides, three metallocenes and OsO4), ωB97M-V is off by a mean of 0.31 Å³ (3.6%), which passes the limit of 6% that was set beforehand, as do its trends."], "members": [{"member": "NiH2", "note": "The methods disagree on the spin of NiH2: the singlet is lower in B2GP-PLYP-D3(BJ), by up to 0.54 eV. The relaxed NiH2 is taken as the triplet in every method.", "ωB97M-V": 4.92}, {"member": "NiH(acac)", "ωB97M-V": 14.8}, {"member": "Ni(acac)2", "note": "The methods disagree on the spin of Ni(acac)2: the triplet is lower in B2GP-PLYP-D3(BJ), by up to 0.16 eV. The relaxed Ni(acac)2 is taken as the singlet in every method. In ωB97M-V, Ni(acac)2 is a mixture of spins (⟨S²⟩ is 0.26, against 0.00 for a pure singlet), and no energy is corrected for that.", "ωB97M-V": 25.4}]}]}